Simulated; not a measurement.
{"formula": "ZnF2", "space_group": "P4_2/mnm", "property": "the optical frequencies, with the atoms that move in each", "method": {"name": "lattice dynamics at Γ, starting from the crystal as relaxed in PBE+D3", "program": "our DFT code", "run_in": "PBE+D3", "as_run": ["Our DFT code calculated the vibrations at Γ by perturbation theory in PBE+D3, for the relaxed crystal."], "in_general": "The harmonic frequencies at the zone centre of the primitive cell are calculated in the ground state's own method and magnetic order, for a metal or an insulator. They leave out the longitudinal shift, anharmonicity and the rest of the zone, so they can't show that a crystal is stable. Against 15 or more crystals' measurements, r²SCAN's and HSE06's highest frequency was typically 2 or 3% off, more if soft. Our DFT code gives the force constants, or VASP the forces on displaced atoms, from which our own scripts take them. The scripts impose the crystal's symmetry and the acoustic sum rule, and find the modes."}, "notes": ["Our DFT code calculated the vibrations at Γ by perturbation theory in PBE+D3, for the relaxed crystal."], "values": {"lowest_optical_vibration_at_Γ_in_cm⁻¹": 57, "highest_vibration_at_Γ_without_the_longitudinal_shift_in_cm⁻¹": 496}, "structure": {"cell": {"a": 4.759, "c": 3.17}, "sites": [["Zn", "2a", 0, 0, 0], ["F", "4f", 0.3037, 0.3037, 0]], "relaxed_in": "PBE+D3", "starting_structure": "a measured one from the Crystallography Open Database"}, "notes_on_the_results": {"notes": ["Optical vibrations at Γ in cm⁻¹, each with the element that has the largest share of its kinetic energy: 57 (100% F), 114 (84% Zn), 158 (×2, 73% F), 231 (×2, 100% F), 235 (×2, 99% Zn), 240 (100% F), 280 (63% F), 321 (100% F), 342 (84% F), 364 (×2, 89% F), 496 (100% F). In a polar crystal these are the transverse frequencies.", "Each element's frequency in cm⁻¹, if one of its atoms moved in every primitive cell, all in step, with the other atoms held, as a root mean square over sites and directions: Zn 187 and F 280. That leaves out the forces between an atom and its own copies, the nearest 3.2 Å away, so an atom that moved alone could be far faster. The root mean square of all the frequencies at Γ, with the three acoustic ones as zero, is 253 cm⁻¹."]}, "run_times": {"this_calculation": ["Our DFT code, PBE+D3 DFPT Γ-point phonons with their ground state (6 atoms, 175 k-points): 15 s on 4 vCPUs (Intel Xeon)."]}}